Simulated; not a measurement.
{"formula": "TlCu5V3O13", "space_group": "P-1", "property": "relaxed structure and formation energy", "method": {"name": "r²SCAN", "program": "dft", "known_error": "On oxides and halides in our tests, it missed measured formation enthalpies by 0.07 eV per atom and volumes by 1% on average. Its competing phases and elements may have used any of our builds. Put on one zero, their energies agreed within 0.13 meV per atom in nine of ten, but about one magnetic run in fifty ended in another state."}, "notes": ["A learned potential took the relaxation's first steps, and DFT finished it. No distortion of lower symmetry was looked for, except any that an order of spins or orbitals brings, so the crystal may be unstable against one.", "The values with spin–orbit coupling rest on a further run, with no atom moved and the spins started along c. All the others leave it out.", "The hull is built from a list of measured and predicted phases of these elements, in the same method. Most of those were relaxed by a learned potential and then loosely by DFT, which in a few left the potential's cell as it was.", "In our tests the cohesive energies of 22 transition metals missed by 0.4 eV per atom on average, and a compound carries its elements' errors in proportion.", "Without spin–orbit coupling, which lowers free atoms of Tl, Pb, Bi and Po, the cohesive energy is too high.", "A label such as Cu1 counts that element's sites, in the structure's order.", "The formation energy is relative to hcp Tl, fcc Cu, bcc V and O₂ molecules.", "Our list of phases has no other structure of this formula, so none was compared.", "r²SCAN binds monovalent Cu in oxides too weakly against divalent Cu and the metal, by about 0.1 eV for each Cu atom in our test against measurement. So it makes Cu₂O unstable against CuO and Cu, though the real one is stable.", "Its gap is called direct or indirect in the zone of the magnetic cell, which is twice as large as the crystal's primitive cell and folds its bands.", "r²SCAN can choose the wrong magnetic order, or give one to a crystal that really has none."], "caution": "Some of these results are doubtful; see the notes after them.", "values": {"formation_energy_eV_per_atom": -1.622, "energy_above_hull_meV_per_atom": 12, "cohesive_energy_eV_per_atom": 4.92, "band_gap_eV": 0.98, "gap_is_direct": true, "least_direct_gap_eV": 0.98, "density_g_per_cm3": 5.51, "volume_Å3_per_atom": 12.1, "magnetic_order": "antiferromagnetic", "kind_of_order_is_decided_in_this_method": true, "net_moment_μB_per_formula_unit": 0.0, "formation_energy_with_spin_orbit_eV_per_atom": -1.614, "band_gap_with_spin_orbit_eV": 0.98, "dimensions_of_bonding": 3, "is_polar": false, "nearest_neighbours_Å": {"V–O": 1.66, "Cu–O": 1.87, "Tl–O": 2.77}, "neighbours": {"Tl": "10 O at 2.77 to 3.27 Å and 1 Cu at 3.28 Å [1 more O at 3.65 Å]", "Cu1": "6 O (4 at 1.93 to 1.99, 1 at 2.24 and 1 at 2.58 Å) [CuO₆ octahedron, uneven bonds, angles 74 to 102°]", "Cu2": "5 O at 1.87 to 2.11 Å [distorted CuO₅ trigonal bipyramid]", "Cu3": "6 O at 1.92 to 2.53 Å [CuO₆ octahedron, uneven bonds, angles 79 to 105°]", "Cu4": "5 O at 1.92 to 2.21 Å", "Cu5": "6 O (5 at 1.94 to 2.24 and 1 at 2.64 Å) [CuO₆ octahedron, uneven bonds, angles 72 to 105°]", "V1": "4 O (2 at 1.67, 1 at 1.71 and 1 at 1.92 Å) [VO₄ tetrahedron, uneven bonds]", "V2 and V3": "4 O at 1.66 to 1.81 Å [VO₄ tetrahedron, angles 106 to 114°]", "O1": "1 V at 1.71 Å, 1 Cu at 1.96 Å (V–O–Cu 137°) and 2 Tl at 2.86 and 3.01 Å", "O2": "1 V at 1.73 Å and 3 Cu (1 at 1.98, 1 at 2.21 and 1 at 2.53 Å)", "O3 and O12": "1 V at 1.71 to 1.74 Å, 2 Cu at 1.96 to 2.11 Å and 1 Tl at 2.90 to 2.97 Å", "O4": "4 Cu at 1.91 to 1.95 Å", "O5": "1 V at 1.66 Å, 1 Cu at 1.87 Å (V–O–Cu 177°) and 1 Tl at 3.20 Å", "O6 and O13": "1 V at 1.81 to 1.92 Å and 3 Cu at 1.96 to 2.11 Å", "O7": "1 V at 1.67 Å and 2 Cu at 2.24 Å", "O8": "1 V at 1.69 Å, 1 Cu at 1.92 Å (V–O–Cu 135°) and 3 Tl (1 at 2.79, 1 at 3.19 and 1 at 3.27 Å)", "O9": "1 V at 1.72 Å and 3 Cu (1 at 1.92, 1 at 2.58 and 1 at 2.64 Å)", "O10": "1 V at 1.74 Å and 2 Cu at 1.95 and 1.98 Å", "O11": "1 V at 1.67 Å, 1 Cu at 2.30 Å (V–O–Cu 128°) and 2 Tl at 2.77 and 2.81 Å"}, "shortest_distances_of_other_pairs_Å": {"Cu–Cu": 2.88, "Cu–V": 2.98, "V–V": 3.54, "Tl–V": 3.56, "Tl–Tl": 3.64}, "lowest_mixture_of_other_formulas": [{"formula": "CuO", "space_group": "C2/c", "share_of_atoms": 0.333, "formation_energy_eV_per_atom": -0.771, "structure_is_from": "the Materials Project"}, {"formula": "Cu2V2O7", "space_group": "C2/c", "share_of_atoms": 0.333, "formation_energy_eV_per_atom": -1.888, "structure_is_from": "the Materials Project"}, {"formula": "Tl3V5O14", "space_group": "P31m", "share_of_atoms": 0.333, "formation_energy_eV_per_atom": -2.242, "structure_is_from": "the Materials Project"}], "energy_above_that_mixture_meV_per_atom": 12}, "measured": ["Measured at an unlisted temperature: a = 6.104 Å, b = 8.289 Å, c = 10.753 Å, α = 97.70°, β = 92.25° and γ = 90.28° (Moser and Jung, Zeitschrift für anorganische und allgemeine Chemie 626, 1421, 2000; COD 1526057). The relaxed volume is 1.2% smaller. In the measured cell, the relaxed fractional coordinates put every atom within 0.08 Å of its measured place.", "Measured: volume 12.24 Å³/atom (diffraction)."], "structure": {"cell": {"a": 6.094, "b": 8.222, "c": 10.733, "alpha": 97.59, "beta": 92.92, "gamma": 90.44}, "sites": [["Tl", "2i", 0.2477, 0.0216, 0.4054], ["Cu", "2i", 0.0054, 0.6018, 0.773], ["Cu", "2i", 0.2248, 0.1096, 0.1057], ["Cu", "2i", 0.257, 0.3085, 0.6486], ["Cu", "2i", 0.275, 0.3551, 0.9411], ["Cu", "2i", 0.4916, 0.3938, 0.2304], ["V", "2i", 0.2409, 0.6196, 0.4934], ["V", "2i", 0.255, 0.6833, 0.1184], ["V", "2i", 0.2603, 0.9726, 0.7914], ["O", "2i", 0.0054, 0.7234, 0.4652], ["O", "2i", 0.0192, 0.6245, 0.185], ["O", "2i", 0.0296, 0.8447, 0.7826], ["O", "2i", 0.2328, 0.3436, 0.1183], ["O", "2i", 0.2322, 0.8832, 0.112], ["O", "2i", 0.2478, 0.5498, 0.6572], ["O", "2i", 0.2552, 0.46, 0.381], ["O", "2i", 0.253, 0.0792, 0.6673], ["O", "2i", 0.2711, 0.5903, 0.9662], ["O", "2i", 0.2785, 0.1162, 0.9258], ["O", "2i", 0.4542, 0.7431, 0.4794], ["O", "2i", 0.481, 0.8451, 0.7813], ["O", "2i", 0.4921, 0.3657, 0.7996]], "relaxed_in": "r²SCAN", "before_relaxation": {"source": "a measured one from the Crystallography Open Database", "space_group": "P-1", "cell": {"a": 6.104, "b": 8.289, "c": 10.753, "alpha": 97.7, "beta": 92.25, "gamma": 90.28}, "sites": [["Tl", "2i", 0.2459, 0.0156, 0.4037], ["Cu", "2i", 0.0026, 0.6043, 0.7733], ["Cu", "2i", 0.2311, 0.1102, 0.1065], ["Cu", "2i", 0.2554, 0.3097, 0.6481], ["Cu", "2i", 0.2725, 0.3555, 0.9425], ["Cu", "2i", 0.4948, 0.395, 0.23], ["V", "2i", 0.2424, 0.6218, 0.4952], ["V", "2i", 0.2539, 0.6833, 0.1187], ["V", "2i", 0.2582, 0.9729, 0.7898], ["O", "2i", 0.009, 0.727, 0.469], ["O", "2i", 0.018, 0.629, 0.189], ["O", "2i", 0.029, 0.849, 0.779], ["O", "2i", 0.241, 0.341, 0.119], ["O", "2i", 0.244, 0.883, 0.114], ["O", "2i", 0.247, 0.55, 0.659], ["O", "2i", 0.254, 0.462, 0.384], ["O", "2i", 0.255, 0.075, 0.665], ["O", "2i", 0.264, 0.593, 0.966], ["O", "2i", 0.266, 0.115, 0.924], ["O", "2i", 0.457, 0.738, 0.479], ["O", "2i", 0.473, 0.844, 0.778], ["O", "2i", 0.493, 0.367, 0.801]]}}, "notes_on_the_results": {"notes": ["Through its 10 O, Tl shares faces with 2 Tl and 2 Cu, edges with 2 Cu and 3 V, and corners with 2 Tl, 2 Cu and 4 V. Through its 5 to 6 O, each Cu shares a face with 0 to 1 Tl, edges with 0 to 2 Tl and 3 to 5 Cu, and corners with 0 to 1 Tl, 0 to 2 Cu (Cu–O–Cu 115 to 134°) and 4 to 6 V. Through its 4 O, V1 shares an edge with 1 Tl, and corners with 2 Tl and 7 Cu. Through its 4 O, V2 shares corners with 1 Tl and 10 Cu. Through its 4 O, V3 shares edges with 2 Tl, and corners with 1 Tl and 7 Cu.", "The relaxed crystal is itself among the listed phases, one from the Materials Project, and the Materials Project or the COD lists a sample in its space group.", "Without a U, the gap in r²SCAN of a compound with moments on an open d shell can be several times too narrow."]}, "run_times": {"relaxation_and_ground_state": ["The learned potential PET-OMat, first guess at the structure, which DFT may not use (44 atoms): 17 s on 4 vCPUs (Intel Xeon).", "r²SCAN single point, 67 runs: from 15 s (44 atoms, 40 k-points, light settings) to 1.7 min (88 atoms, 24 k-points, spin-polarised, light settings) on 16 vCPUs, summing to 54 min.", "r²SCAN relaxation, 10 runs (spin-polarised): from 60 s (44 atoms, 72 k-points, 2 steps) to 3.0 min (44 atoms, 40 k-points, 8 steps) on 16 vCPUs, summing to 18 min.", "r²SCAN single point with band energies, 4 runs (88 atoms, spin-polarised): from 76 s (12 k-points, bands at 13 k-points) to 4.5 min (36 k-points, bands at 57 k-points) on 16 vCPUs (AMD EPYC), summing to 13 min.", "r²SCAN+SOC single point with band energies (88 atoms, 12 k-points, bands at 13 k-points): 5.5 min on 16 vCPUs (AMD EPYC).", "Together these used 24 vCPU-hours."]}}